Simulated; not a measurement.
{"subject": "Diffusion of one V adatom on Ir(100)", "series": ["Adatoms on Ir(100), in which the adatom changes", "V adatoms on metals' fcc (100) faces, in which the substrate's metal changes"], "substrate": "The cell has Ir₈₀ and one adatom, in 10.84 × 10.84 Å at 90°, and is 23.2 Å high. It was cut from the fcc crystal (a = 3.834 Å in r²SCAN+rVV10), with close-packed rows along x, and its lowest 32 atoms are held. The clean slab was relaxed in each semilocal method, also from one random shake, which found nothing lower by over 0.02 eV. No other reconstruction was tried, whatever the real face does.", "method": {"r²SCAN+rVV10": "Plane-wave PAW in the DFT code, with a cutoff of 570 eV (the middle of a smooth one), 3 × 3 k-points centred on Γ, Gaussian smearing of 0.15 eV extrapolated to zero, and a dipole correction. Spin is collinear, with a free moment. Each site and saddle is converged to 0.03 eV/Å on DFT's own forces, and each saddle's DFT curvature along its path is negative or nearly zero, unless a doubt says otherwise. Forces had an SCF tolerance of 1e-6 eV an atom, which is looser than the default. Each energy had the default, and the program's search for lower electronic states.", "PBEsol": "Converged in the same way at its own lattice constant (-0.1%), with a cutoff of 420 eV. Its points began at r²SCAN+rVV10's, and it had no search of its own for other sites or paths.", "RPBE": "Converged in the same way at its own lattice constant (+1.4%), with a cutoff of 420 eV. Its points began at r²SCAN+rVV10's, and it had no search of its own for other sites or paths.", "search": "The learned potential PET-OMat-S v1.0.0 and then PET-OMAD-S v1.0.0, corrected to this case's 15 r²SCAN+rVV10 points, proposed the structures. From 5 unlike places it found 1 site and traced 1 path between sites, and 2 exchanges with one surface atom, of which DFT followed the lowest if it came within about 0.6 eV of the hops. Every energy here is DFT's, but which sites a saddle joins, and the stability of each point in other directions, rest on that corrected potential.", "left_out": "The energies have no zero-point or thermal part, and no spin–orbit coupling. The cell is neutral, and the surface has no defects but those named."}, "known_errors": ["Against 87 measured barriers on flat faces, mostly of metals, r²SCAN+rVV10's median error is 26% (0.08 eV), more often too high than too low, which misses our mark of 20%. Between cases that share an adatom or a substrate and differ by over 0.1 eV, it has the right order in 169 of 186 pairs, with a mean error of 47% of the mean difference. The measurements have errors too, and those of different laboratories sometimes differ severalfold. On the 67 that all three have, the median errors are 25% in r²SCAN+rVV10, 26% in PBEsol and 19% in RPBE.", "Against 26 measured adsorption energies of metal atoms, nearly all on metals, r²SCAN+rVV10's median error is 26% (0.53 eV; always guessing the measured median gives 15%), and it binds too strongly in 21. That misses our mark of 10%.", "A harder search from other starts, begun on another potential, was made for 24 random cases of this sort. It changed none of 31 barriers by over 0.03 eV, and 2 more had a value in only one of the searches. Rearranged structures are only met by chance, and it met one over 0.1 eV below the usual search's lowest in 1 of those cases. In one its lowest site was 1.6 eV (20%) higher.", "In 15 random cases on flat metals, two more layers with a finer k-mesh and more vacuum changed barriers by a mean of 0.01 eV (2% of their mean size) and at most 0.03 eV, and adsorption energies by a mean of 0.04 eV (1% or less of their mean size) and at most 0.14 eV. In 1 case the larger cell gave no barrier. In one more the two cells' lowest sites were unlike structures, 2.8 eV apart.", "In 11 random cases on flat metals, a wider cell changed barriers by a mean of 0.01 eV (3% of their mean size) and at most 0.07 eV, and adsorption energies by a mean of 0.04 eV (1% of their mean size) and at most 0.11 eV. In one more the two cells' lowest sites were unlike structures, 1.1 eV apart."], "meanings": "An adsorption energy is from the clean slab and the free atom, and is negative where the atom binds. A barrier for hopping is the highest saddle on the lowest route that was found from the adatom's lowest site to a copy of it, less that site's energy. A structure counts as rearranged, and not as a site, if an atom of the slab has left its place, or if the adatom lies over 2 Å below where it would touch the slab from above (by covalent radii). In an exchange the adatom takes a surface atom's place, and that atom becomes the adatom. Its barrier also counts from the lowest site.", "energies_eV": {"barrier for hopping, in the easiest direction": {"r²SCAN+rVV10": 1.068, "PBEsol": 1.088, "RPBE": 1.005}, "barrier for exchange with a surface atom": {"r²SCAN+rVV10": 1.239, "PBEsol": 1.356, "RPBE": 1.07}, "adsorption energy": {"r²SCAN+rVV10": -6.104, "PBEsol": -6.924, "RPBE": -5.779}}, "agreement_between_methods": ["The barrier for hopping spans 0.083 eV among these 3 methods, or 8% of their mean size.", "The adsorption energy spans 1.145 eV among these 3 methods, or 18% of their mean size.", "Of the easiest hop and exchange, the easiest hop is lower in r²SCAN+rVV10, PBEsol and RPBE.", "They agree on the sign of each energy that more than one of them gives."], "rates_per_second": {"about": "At 25, 100, 250 and 400 °C, for crossing one copy of that saddle from the site that its barrier counts from, by transition-state theory with no tunnelling or recrossing. Every method takes r²SCAN+rVV10's prefactors, which treat the adatom alone, on a held slab, as a quantum harmonic oscillator. The prefactors haven't been checked against measurements, and an error of 0.1 eV in a barrier changes a rate 49-fold at 25 °C and 5.6-fold at 400 °C.", "hopping, in the easiest direction": {"prefactor": "6.0e12, 5.9e12, 5.8e12, 5.8e12 (from vibrations of 5.1, 5.1 and 8.5 THz at the site, and 5.6 and 7.0 THz across the saddle)", "r²SCAN+rVV10": "5.3e-6, 2.2e-2, 3.0e2, 5.8e4", "PBEsol": "2.4e-6, 1.2e-2, 1.9e2, 4.1e4", "RPBE": "6.2e-5, 1.6e-1, 1.2e3, 1.7e5", "fastest_over_slowest": "25, 13, 6.3, 4.2"}, "exchange with a surface atom": {"prefactor": "6.0e12, 5.9e12, 5.8e12, 5.8e12 (assumed to be that for hopping in the easiest direction, so these rates may be tenfold off or more)", "r²SCAN+rVV10": "6.8e-9, 1.1e-4, 6.7e0, 3.1e3", "PBEsol": "7.2e-11, 2.9e-6, 5.0e-1, 4.1e2", "RPBE": "4.9e-6, 2.1e-2, 2.9e2, 5.6e4", "fastest_over_slowest": "6.8e4, 7.3e3, 5.7e2, 1.4e2"}}, "routes_in_r²SCAN+rVV10": {"barrier for hopping, in the easiest direction": "Routes of this height span the whole plane. On the corrected potential one of them has 1 move, of 2.7 Å, and advances by (0.0, 2.7) Å.", "barrier for exchange with a surface atom": "On the corrected potential the Ir atom that is pushed out ends 3.5 Å from where the adatom was."}, "sites_and_saddles_in_r²SCAN+rVV10": {"lowest site": {"place": "a fourfold hollow", "nearest_neighbours_A": "4 Ir at 2.39", "height_over_the_clean_slab's_outermost_atom_A": 1.5, "most_displaced_atom_of_the_slab": "Ir, by 0.09 Å", "adatom's_Bader_charge_e": 1.16, "adatom's_Hirshfeld_moment_muB": 0.0, "change_in_the_work_function_eV": -0.76, "atoms_around_the_adatom_A": "V 0.00 0.00 0.00; Ir -1.37 1.37 -1.41; Ir 1.37 1.37 -1.41; Ir -1.37 -1.37 -1.41; Ir 1.37 -1.37 -1.41; Ir 0.00 0.00 -3.30"}, "saddle of the hop": {"energy_over_the_lowest_site_eV": 1.068, "place": "a bridge", "nearest_neighbours_A": "2 Ir at 2.24", "height_over_the_clean_slab's_outermost_atom_A": 1.74, "most_displaced_atom_of_the_slab": "Ir, by 0.13 Å", "adatom's_Bader_charge_e": 1.06, "adatom's_Hirshfeld_moment_muB": 1.66, "cell's_moment_muB": 1.18, "change_in_the_work_function_eV": -0.8, "adatom's_rough_share_of_the_motion_along_the_path": 0.97, "atoms_around_the_adatom_A": "V 0.00 0.00 0.00; Ir -1.47 0.00 -1.69; Ir 1.47 0.00 -1.69; Ir -1.36 2.70 -1.72; Ir -1.36 -2.70 -1.72; Ir 1.36 -2.70 -1.72; Ir 1.36 2.70 -1.72; Ir 0.00 1.35 -3.53; Ir 0.00 -1.35 -3.53"}, "saddle of the exchange": {"energy_over_the_lowest_site_eV": 1.239, "nearest_neighbours_A": "1 Ir at 2.27, 2 Ir at 2.32", "height_over_the_clean_slab's_outermost_atom_A": 1.33, "most_displaced_atom_of_the_slab": "Ir, by 1.37 Å, with its neighbours 1 V at 2.27, 2 Ir at 2.45 Å", "adatom's_Bader_charge_e": 1.18, "adatom's_Hirshfeld_moment_muB": 0.0, "change_in_the_work_function_eV": -0.41, "adatom's_rough_share_of_the_motion_along_the_path": 0.23, "atoms_around_the_adatom_A": "V 0.00 0.00 0.00; Ir -1.60 -1.60 -0.26; Ir 1.64 -1.01 -1.28; Ir -1.01 1.64 -1.28; Ir 1.71 1.71 -1.32; Ir 0.34 0.34 -3.14; Ir -2.36 0.35 -3.14; Ir 0.35 -2.36 -3.14; Ir -0.99 -3.72 -1.32; Ir -3.72 -0.99 -1.32"}, "end of the exchange": {"nearest_neighbours_A": "1 Ir at 2.29, 1 Ir at 2.63, 2 Ir at 2.64, 2 Ir at 2.66, 1 Ir at 2.68", "height_over_the_clean_slab's_outermost_atom_A": 0.07, "most_displaced_atom_of_the_slab": "Ir, by 2.29 Å, with its neighbours 1 V at 2.29, 2 Ir at 2.53 Å", "place": "in the place of the atom that it pushed out", "adatom's_Bader_charge_e": 1.34, "adatom's_Hirshfeld_moment_muB": 0.0, "change_in_the_work_function_eV": -0.38, "atoms_around_the_adatom_A": "V 0.00 0.00 0.00; Ir -1.19 -1.19 1.55; Ir 1.31 1.31 -1.87; Ir -1.38 1.30 -1.84; Ir 1.30 -1.38 -1.84; Ir -0.03 2.66 -0.07; Ir 2.66 -0.03 -0.07; Ir -1.37 -1.37 -1.86; Ir -2.80 -0.04 -0.02; Ir -0.04 -2.81 -0.02; Ir 2.66 2.66 -0.07; Ir -0.04 -0.04 -3.81; Ir -2.76 2.67 -0.07; Ir 2.67 -2.76 -0.07; Ir -2.75 -2.75 -0.04"}}, "clean_surface": {"work_function_eV": {"r²SCAN+rVV10": 5.73, "PBEsol": 5.68, "RPBE": 5.4}, "top_layer's_d_band_centre_from_the_Fermi_level_eV": {"r²SCAN+rVV10": {"Ir": -2.19}}}, "free_atom": {"moment_muB": {"r²SCAN+rVV10": 5.0, "PBEsol": 5.0, "RPBE": 5.0}, "has_fractional_occupations_in": ["PBEsol"], "note": "Each is that method's lowest state, while the real atom has 3 unpaired electrons (by ASE's table)."}, "run_times": ["r²SCAN+rVV10 relaxation of a bulk metal in the DFT code (1 atoms): 12 s on 8 vCPUs (AMD EPYC).", "r²SCAN+rVV10 relaxation of a clean slab (80 atoms): 676 s on 16 vCPUs (AMD EPYC).", "search for sites and paths on the learned potential PET-OMat-S v1.0.0 (81 atoms): 55 s on 8 vCPUs (Intel Xeon).", "r²SCAN+rVV10 single points that steer the search in the DFT code, 2 runs (81 atoms): 27 to 32 s each on one H100.", "search for sites and paths on the learned potential PET-OMAD-S v1.0.0, corrected to the DFT points so far, 2 runs (81 atoms): 117 to 147 s each on 8 vCPUs (AMD EPYC).", "r²SCAN+rVV10 points that settle a minimum, and its search for lower states, in the DFT code, 2 runs (81 atoms): 62 to 70 s each on one H100.", "r²SCAN+rVV10 points that settle a saddle, and its search for lower states, in the DFT code, 2 runs (81 atoms): 64 to 89 s each on one H100.", "r²SCAN+rVV10 single point of a clean slab, with the search for lower states, in the DFT code (80 atoms): 773 s on 16 vCPUs (AMD EPYC).", "r²SCAN+rVV10 states of a free atom in the DFT code (1 atoms): 83 s on 8 vCPUs (AMD EPYC).", "r²SCAN+rVV10 single points for the adatom's vibrations in the DFT code, 2 runs (81 atoms): 29 to 62 s each on one H100.", "PBEsol relaxation of a bulk metal in the DFT code (1 atoms): 8 s on 8 vCPUs (AMD EPYC).", "PBEsol relaxation of a clean slab, 2 runs (80 atoms): 42 to 250 s each on 16 vCPUs (AMD EPYC).", "PBEsol single point of a clean slab, with the search for lower states, in the DFT code (80 atoms): 277 s on 16 vCPUs (AMD EPYC).", "PBEsol states of a free atom in the DFT code (1 atoms): 22 s on 8 vCPUs (AMD EPYC).", "PBEsol points that settle a minimum, and its search for lower states, in the DFT code (81 atoms): 32 s on one H100.", "PBEsol points that settle a saddle, and its search for lower states, in the DFT code, 2 runs (81 atoms): 54 to 58 s each on one H100.", "RPBE relaxation of a bulk metal in the DFT code (1 atoms): 9 s on 8 vCPUs (AMD EPYC).", "RPBE relaxation of a clean slab, 2 runs (80 atoms): 30 to 284 s each on 16 vCPUs (AMD EPYC).", "RPBE single point of a clean slab, with the search for lower states, in the DFT code (80 atoms): 300 s on 16 vCPUs (AMD EPYC).", "RPBE states of a free atom in the DFT code (1 atoms): 31 s on 8 vCPUs (AMD EPYC).", "RPBE points that settle a minimum, and its search for lower states, in the DFT code (81 atoms): 31 s on one H100.", "RPBE points that settle a saddle, and its search for lower states, in the DFT code, 2 runs (81 atoms): 43 to 58 s each on one H100."]}